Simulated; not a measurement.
{"formula": "In4Sn4Bi3", "space_group": "P-1", "property": "Bader charges", "method": {"name": "r²SCAN+rVV10, with Bader's analysis of the density", "program": "our DFT code", "known_error": "In our tests on over 100 crystals, our DFT code's and VASP's mean charges of an element differed by 0.01 e in the median, and by about 0.3 e at most, in perchlorates, where our DFT code's match a calculation with all the electrons."}, "notes": ["A Bader charge is not an oxidation state: in a salt it's usually smaller, and in an alloy it also counts how the atoms share the space.", "Our own script averages the atoms' charges, and gives any maximum of the density on a bond between two like atoms of a non-metal or metalloid to those atoms.", "Electrons between the atoms, as in an electride, count as an atom's unless the density has a maximum there.", "The values leave out spin–orbit coupling."], "caution": "The crystal's structure or ground state is in some doubt; see the notes after the results.", "values": {"mean_charges_e": {"In": 0.13, "Sn": -0.02, "Bi": -0.15}, "mean_basin_volumes_Å3": {"In": 25.9, "Sn": 28.2, "Bi": 31.8}}, "structure": {"cell": {"a": 3.285, "b": 6.423, "c": 14.923, "alpha": 84.24, "beta": 95.89, "gamma": 89.53}, "sites": [["In", "2i", 0.1836, 0.4673, 0.367], ["In", "2i", 0.4497, 0.6262, 0.9101], ["Sn", "2i", -0.0913, 0.2812, 0.8143], ["Sn", "2i", 0.2691, 0.1798, 0.54], ["Bi", "1a", 0, 0, 0], ["Bi", "2i", 0.3592, 0.9056, 0.7258]], "relaxed_in": "r²SCAN+rVV10", "starting_structure": "a calculated one from the Alexandria database"}, "ground_state": {"method": "r²SCAN+rVV10", "program": "our DFT code", "energy_above_hull_meV_per_atom": 69, "magnetic_order": "none"}, "notes_on_the_results": {"notes": ["The remaining notes are on the crystal's structure and ground state.", "The crystal's relaxation moved far from the starting structure."]}, "run_times": {"this_property": ["Our DFT code, r²SCAN+rVV10 single point with Bader charges (11 atoms, 312 k-points): 48 s on 16 vCPUs (AMD EPYC)."]}}